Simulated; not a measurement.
{"material": "amorphous SiO₂/largely crystalline HfO₂ with an oxide layer of 75% C and 25% Al", "family": "dipole layers between amorphous silica and largely crystalline hafnia", "design": {"dopant": "C", "codopant": "Al", "share": 25}, "added_cations_1e14_per_cm2": {"Al": 1.81, "C": 5.44}, "method": "Learned potentials made this structure. NEP89 quenched the two films, and PET-MAD relaxed them, and then, with every mass set to 25 u, melted the middle of the stack at 5000 K, held it at 3200 K for 4.5 ps, cooled it to 1400 K in 9 ps and then to 100 K, and relaxed it. r²SCAN at 500 eV (PAW, Γ point, dipole correction) then relaxed it for up to 12 steps, towards 0.12 eV/Å. Atoms tagged 0 stayed where the potentials put them, and those tagged 2 moved as one body. The undoped stacks' and crystalline oxides' values were calculated beforehand in the DFT code, with the same PAW files. A threshold shift is the vacuum step of a blank, which is the same stack with a layer of HfO₂, less this stack's. In trials with C alone, no chain of bonds joined the silica to the hafnia in 12 of 16 cells. The shift of such a cell is that of two separate faces with the oxide between them, and not of a bonded gate stack. About half of the carbon was free CO₂.", "check_against_measurements": "This method missed its check: for six elements, differences between mean shifts were 0.32 V off, where 0.25 was allowed and predicting no change gives 0.44. That supports a large change's direction, and not its size. The other quantities are unchecked. Measured with Al alone, in other stacks: +40 mV for each 10¹⁴/cm² (Suarez-Segovia et al., IEEE Electron Device Letters), and +0.12 V for 0.56 nm of its oxide (Zheng et al., IEEE Transactions on Electron Devices, 2022). No measured shift was compared for C.", "limits": "There is no silicon channel, gate metal or fixed charge, and the layer was put at the interface by hand. The potentials have no explicit long-range electrostatics. PET-MAD's energies favour large dipoles more than r²SCAN's do, so it probably exaggerates differences between layers. The slab's free faces can set its gap. The melt's height is fixed by an assumed volume for each oxide, which the added thickness mostly repeats.", "note": "This is one small glass. Its step scatters from glass to glass by 0.6 to 1.2 V, depending on the layer, so only the mean of many is a prediction. A state's shares are as the DFT code divides it among the atoms, and another division would give other shares.", "zero_of_the_shifts": "The blank only adds HfO₂ to HfO₂, which should shift nothing, yet its vacuum step lies 0.26 ± 0.05 V from that of the stack with no layer, for an unknown cause. So the zero of these shifts is unsure by about that much, and those from the blank were mostly more negative than the measured ones.", "threshold_shift_of_all_cells_V": {"mean": -0.354, "standard_error": 0.119, "cells": 121, "mean_from_the_stack_with_no_layer": -0.088}, "r2SCAN": {"vacuum_step_hafnia_less_silica_eV": -3.151, "slab_gap_eV": 2.478, "highest_filled_state_shares": {"O": 0.96, "Si": 0.04, "Hf": 0.0, "Al": 0.0, "C": 0.0}, "lowest_empty_state_shares": {"O": 0.4, "Si": 0.0, "Hf": 0.59, "Al": 0.0, "C": 0.0}, "threshold_shift_V": 1.631, "largest_force_left_eV_per_angstrom": 0.763, "dopants": {"Al": {"effective_coordination_number": 4.38, "oxygen_bond_angstrom": 1.801, "share_of_its_oxygens_on_Si": 0.0, "share_of_its_oxygens_on_Hf": 0.89}, "C": {"effective_coordination_number": 2.14, "oxygen_bond_angstrom": 1.181, "share_of_its_oxygens_on_Si": 0.0, "share_of_its_oxygens_on_Hf": 0.46}}, "Si_O_Si_bridges": 48, "oxygens_on_one_Si": 1, "O_O_bonds": 0}, "structure_from_the_learned_potentials": {"cell_angstrom": [10.5, 10.5, 30.0], "elements": "O Si O Si O O O Si O O Si Si O O Si Si O Si O Si O O O O O O Si O O Si Si O Si O O O O O O O O O Si O Si Si Si Si O O O O O O O O Si Si O O O O Si Si O O Si O O O O Si O O Hf O Hf O O O O O O O Hf Hf O Hf O O O O O O O O O O O Hf O Hf O O O Hf Hf O Hf O Hf O O O O Hf O O O O O Hf Hf Hf O Hf O Hf O O O O O Hf Hf O Hf Hf Hf O Hf O Hf O O O O O Al C O O C C C O O O C C O O O O O O Al", "tags": "10011010111001110001011000111001110010000001100101111000100010110011111012112111111111122212211122222221211122212221212122211111222121122221112211111111111111111111111", "positions_angstrom": [[5.767, 0.796, 12.075], [8.084, 5.656, 6.644], [2.458, 1.23, 7.84], [0.45, 1.416, 12.015], [4.148, 6.129, 9.97], [4.621, 7.228, 5.549], [2.461, 2.969, 9.913], [8.967, 0.831, 7.228], [4.094, 6.88, 12.448], [6.318, 8.807, 10.936], [2.87, 3.183, 11.467], [7.81, 8.662, 6.845], [7.625, 8.585, 8.478], [8.358, 6.677, 10.684], [3.191, 6.22, 11.282], [6.91, 9.558, 9.596], [8.011, 5.58, 8.272], [2.859, 3.557, 5.811], [8.404, 7.239, 6.317], [8.332, 6.58, 12.3], [5.014, 1.647, 7.286], [9.298, 7.805, 12.89], [9.755, 2.529, 12.108], [6.356, 9.006, 6.213], [0.539, 3.223, 8.008], [4.599, 8.04, 8.012], [5.873, 2.234, 11.3], [9.183, 4.287, 10.212], [6.822, 6.703, 12.872], [5.016, 5.669, 5.963], [3.93, 6.607, 8.438], [7.709, 0.297, 10.183], [1.253, 7.382, 9.293], [2.64, 4.769, 11.789], [9.648, 1.973, 6.279], [4.716, 5.544, 7.541], [0.761, 0.793, 10.556], [10.43, 6.488, 8.996], [6.643, 5.344, 5.879], [5.637, 10.237, 8.802], [2.336, 6.854, 8.196], [2.965, 3.714, 7.422], [6.07, 1.26, 8.434], [7.187, 3.121, 11.753], [5.381, 7.314, 13.336], [10.417, 3.417, 6.49], [4.815, 8.59, 6.483], [9.354, 9.408, 12.377], [9.85, 0.458, 8.522], [9.668, 9.25, 10.797], [7.906, 9.954, 12.842], [1.85, 2.228, 12.377], [1.891, 7.099, 10.791], [3.967, 4.629, 5.216], [7.546, 1.38, 7.786], [0.984, 8.976, 9.088], [6.395, 9.811, 12.242], [3.644, 0.997, 6.698], [3.87, 9.921, 6.268], [9.304, 4.615, 6.259], [4.443, 2.917, 11.76], [1.226, 3.705, 5.507], [9.032, 5.771, 9.516], [8.715, 3.706, 11.668], [8.76, 9.914, 6.44], [3.258, 1.998, 5.451], [0.014, 10.125, 9.707], [5.512, 8.944, 13.34], [5.815, 2.263, 9.684], [8.83, 5.043, 12.67], [10.454, 0.068, 12.898], [2.073, 2.758, 8.374], [10.256, 2.377, 19.186], [3.236, 9.124, 22.962], [8.533, 3.583, 19.459], [8.529, 7.752, 21.146], [1.483, 8.01, 23.248], [0.227, 6.006, 15.844], [4.736, 7.511, 17.747], [3.237, 2.562, 19.045], [10.482, 9.797, 19.375], [6.78, 8.497, 16.177], [5.011, 2.518, 21.122], [1.688, 0.825, 16.59], [3.33, 1.373, 20.715], [3.209, 6.511, 20.526], [4.76, 0.033, 20.403], [10.234, 0.097, 24.351], [8.483, 4.195, 24.777], [4.982, 4.194, 24.784], [7.574, 5.271, 18.68], [8.485, 1.389, 24.726], [1.486, 9.449, 24.774], [5.018, 7.716, 21.004], [8.547, 5.085, 20.948], [1.297, 7.729, 21.106], [10.233, 9.125, 22.961], [8.482, 9.447, 24.776], [4.983, 6.637, 24.727], [3.235, 5.344, 24.353], [10.231, 1.347, 22.766], [3.236, 0.094, 24.353], [1.481, 6.639, 24.72], [8.453, 2.454, 21.113], [1.48, 1.39, 24.723], [10.326, 1.004, 20.664], [10.191, 6.298, 20.724], [1.586, 3.639, 17.009], [6.734, 0.095, 24.353], [3.236, 3.875, 22.962], [8.482, 2.759, 23.251], [1.769, 0.071, 20.797], [6.73, 3.876, 22.963], [3.235, 1.348, 22.771], [4.984, 9.446, 24.78], [1.479, 3.792, 19.394], [6.728, 6.598, 22.771], [8.512, 0.034, 20.815], [6.731, 9.126, 22.961], [1.501, 2.579, 21.074], [10.233, 6.597, 22.766], [8.482, 8.01, 23.25], [6.732, 5.344, 24.355], [5.815, 6.447, 16.61], [3.07, 5.106, 19.033], [8.531, 9.04, 19.424], [5.154, 5.272, 20.431], [5.149, 8.818, 19.218], [1.486, 4.197, 24.776], [3.235, 6.598, 22.769], [4.987, 1.388, 24.729], [6.691, 2.649, 19.16], [8.485, 6.636, 24.72], [4.876, 3.881, 19.015], [6.876, 6.328, 20.638], [10.235, 3.873, 22.961], [4.984, 8.008, 23.252], [1.485, 2.759, 23.249], [10.235, 5.345, 24.35], [3.006, 8.297, 19.43], [6.673, 1.127, 20.572], [6.79, 10.183, 19.061], [4.983, 2.758, 23.253], [6.732, 1.35, 22.769], [2.861, 4.305, 15.196], [6.902, 7.701, 19.186], [8.705, 8.969, 17.226], [1.382, 6.99, 14.089], [9.034, 6.076, 18.01], [5.233, 0.48, 16.767], [9.435, 1.655, 15.485], [5.911, 1.208, 16.197], [2.244, 3.967, 16.099], [0.792, 6.517, 14.953], [1.574, 10.18, 16.44], [8.123, 6.841, 16.645], [1.474, 9.033, 16.327], [4.508, 10.284, 17.368], [7.884, 8.21, 16.66], [8.997, 2.412, 16.224], [8.557, 3.197, 16.974], [10.184, 4.875, 18.784], [9.761, 7.313, 18.997], [1.417, 5.235, 20.818], [5.122, 6.686, 14.827], [5.249, 4.632, 17.264], [1.505, 9.062, 19.96]]}, "structure_after_r2SCAN": {"cell_angstrom": [10.5, 10.5, 30.0], "elements": "O Si O Si O O O Si O O Si Si O O Si Si O Si O Si O O O O O O Si O O Si Si O Si O O O O O O O O O Si O Si Si Si Si O O O O O O O O Si Si O O O O Si Si O O Si O O O O Si O O Hf O Hf O O O O O O O Hf Hf O Hf O O O O O O O O O O O Hf O Hf O O O Hf Hf O Hf O Hf O O O O Hf O O O O O Hf Hf Hf O Hf O Hf O O O O O Hf Hf O Hf Hf Hf O Hf O Hf O O O O O Al C O O C C C O O O C C O O O O O O Al", "tags": "10011010111001110001011000111001110010000001100101111000100010110011111012112111111111122212211122222221211122212221212122211111222121122221112211111111111111111111111", "positions_angstrom": [[5.818, 0.957, 12.138], [8.084, 5.656, 6.644], [2.458, 1.23, 7.84], [0.492, 1.472, 11.992], [4.159, 6.113, 9.958], [4.621, 7.228, 5.549], [2.455, 3.028, 9.907], [8.967, 0.831, 7.228], [4.148, 6.997, 12.387], [6.166, 8.666, 10.904], [2.88, 3.272, 11.445], [7.81, 8.662, 6.845], [7.625, 8.585, 8.478], [8.376, 6.718, 10.682], [3.222, 6.284, 11.265], [6.785, 9.409, 9.597], [8.011, 5.58, 8.272], [2.859, 3.557, 5.811], [8.404, 7.239, 6.317], [8.387, 6.645, 12.296], [5.014, 1.647, 7.286], [9.412, 7.831, 12.875], [9.772, 2.566, 12.087], [6.356, 9.006, 6.213], [0.539, 3.223, 8.008], [4.599, 8.04, 8.012], [5.89, 2.341, 11.304], [9.216, 4.33, 10.214], [6.899, 6.809, 12.919], [5.016, 5.669, 5.963], [3.93, 6.607, 8.438], [7.5, 0.046, 10.509], [1.255, 7.386, 9.284], [2.645, 4.851, 11.813], [9.648, 1.973, 6.279], [4.716, 5.544, 7.541], [0.796, 0.851, 10.529], [10.43, 6.488, 8.996], [6.643, 5.344, 5.879], [5.637, 10.237, 8.802], [2.336, 6.854, 8.196], [2.965, 3.714, 7.422], [6.07, 1.26, 8.434], [7.205, 3.244, 11.74], [5.447, 7.581, 13.176], [10.417, 3.417, 6.49], [4.815, 8.59, 6.483], [9.438, 9.454, 12.38], [9.85, 0.458, 8.522], [9.727, 9.311, 10.804], [7.993, 9.948, 12.862], [1.872, 2.31, 12.363], [1.907, 7.14, 10.779], [3.967, 4.629, 5.216], [7.546, 1.38, 7.786], [0.984, 8.976, 9.088], [6.57, 9.987, 11.987], [3.644, 0.997, 6.698], [3.87, 9.921, 6.268], [9.304, 4.615, 6.259], [4.457, 3.04, 11.711], [1.226, 3.705, 5.507], [9.033, 5.797, 9.507], [8.746, 3.769, 11.665], [8.76, 9.914, 6.44], [3.258, 1.998, 5.451], [0.066, 10.154, 9.697], [5.618, 9.178, 13.173], [5.89, 2.26, 9.691], [8.886, 5.102, 12.677], [10.551, 0.117, 12.891], [2.073, 2.758, 8.374], [10.848, 3.056, 18.389], [3.879, 9.814, 22.16], [9.156, 4.305, 18.683], [9.191, 8.458, 20.343], [2.126, 8.7, 22.446], [0.282, 6.452, 15.513], [5.272, 7.631, 17.699], [3.818, 3.08, 18.273], [11.098, 10.528, 18.536], [6.909, 9.111, 15.964], [5.603, 3.168, 20.314], [2.092, 1.1, 15.567], [3.93, 1.942, 19.936], [3.984, 7.208, 19.485], [5.434, 0.665, 19.702], [10.877, 0.787, 23.549], [9.126, 4.884, 23.975], [5.625, 4.884, 23.982], [8.203, 5.998, 17.856], [9.128, 2.078, 23.924], [2.129, 10.138, 23.973], [5.666, 8.428, 20.234], [9.165, 5.796, 20.164], [1.896, 8.449, 20.261], [10.876, 9.814, 22.16], [9.125, 10.136, 23.975], [5.626, 7.327, 23.925], [3.878, 6.034, 23.551], [10.874, 2.037, 21.964], [3.879, 0.783, 23.552], [2.124, 7.328, 23.918], [9.118, 3.142, 20.334], [2.123, 2.08, 23.921], [10.927, 1.706, 19.873], [10.845, 7.009, 19.878], [2.12, 4.144, 16.227], [7.377, 0.785, 23.551], [3.879, 4.564, 22.16], [9.125, 3.449, 22.449], [2.326, 0.74, 20.081], [7.373, 4.565, 22.161], [3.878, 2.037, 21.969], [5.627, 10.135, 23.978], [2.083, 4.443, 18.606], [7.371, 7.288, 21.969], [9.144, 0.712, 20.049], [7.374, 9.816, 22.159], [2.125, 3.26, 20.293], [10.876, 7.286, 21.965], [9.125, 8.7, 22.449], [7.375, 6.033, 23.553], [6.32, 6.866, 16.217], [3.725, 5.604, 18.204], [9.164, 9.739, 18.62], [5.794, 5.896, 19.71], [5.79, 9.548, 18.423], [2.129, 4.886, 23.975], [3.878, 7.287, 21.967], [5.63, 2.078, 23.927], [7.354, 3.309, 18.43], [9.128, 7.325, 23.919], [5.453, 4.387, 18.383], [7.493, 7.021, 19.85], [10.878, 4.562, 22.16], [5.627, 8.697, 22.45], [2.128, 3.448, 22.447], [10.878, 6.034, 23.548], [3.639, 9.173, 18.578], [7.329, 1.799, 19.8], [7.42, 10.91, 18.289], [5.626, 3.447, 22.452], [7.375, 2.039, 21.967], [3.706, 4.3, 14.522], [7.534, 8.432, 18.448], [9.046, 9.7, 16.414], [1.538, 7.171, 13.703], [9.679, 6.761, 17.101], [5.747, 0.928, 15.876], [9.837, 2.078, 15.014], [6.431, 1.521, 15.177], [2.938, 4.217, 15.375], [0.879, 6.852, 14.576], [1.864, 10.461, 15.584], [8.472, 7.584, 15.909], [1.66, 9.319, 15.638], [5.002, 10.889, 16.621], [8.152, 8.891, 16.068], [9.488, 2.981, 15.625], [9.128, 3.916, 16.242], [10.795, 5.569, 18.049], [10.346, 8.01, 18.131], [2.086, 5.965, 19.934], [5.155, 7.134, 14.742], [5.946, 4.982, 16.611], [2.101, 9.78, 19.146]]}, "run_times": ["melt and quench of 2 cells with the learned potential PET-MAD, 64 runs (167 atoms): 2,160 to 5,905 s each on 4 vCPUs (AMD EPYC, Intel Xeon).", "r²SCAN relaxation, 125 runs (167 atoms): 148 to 845 s each on 16 vCPUs (AMD EPYC, Intel Xeon).", "HSE06 single point, 4 runs (167 atoms): 375 to 515 s each on 16 vCPUs (AMD EPYC)."]}